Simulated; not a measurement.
{"formula": "GeSb2Se4", "space_group": "R3m", "property": "spontaneous polarisation and its reversal", "method": {"name": "r²SCAN+rVV10, with a search for a non-polar structure from which the Berry phase could be followed, at 0 K", "program": "The DFT code, with our own scripts for that search", "known_error": "The error of these figures isn't known, since our tests against measurement counted no such run."}, "notes": ["The search can miss a real ferroelectric, as in our tests it did NaNO₂, which reverses by turning its groups.", "The values leave out spin–orbit coupling.", "The remaining notes are on the crystal's structure and ground state.", "With spin–orbit coupling a gap in r²SCAN+rVV10 is usually too narrow, so it needn't be nearer the real one than the gap without."], "caution": "Some of these results are doubtful; see the notes after them.", "values": {"spontaneous_polarisation_μC_per_cm2": null, "switching_barrier_upper_bound_meV_per_atom": null, "polar_well_depth_upper_bound_meV_per_atom": null, "ideal_switching_field_upper_bound_MV_per_cm": null}, "structure": {"cell": {"a": 3.984, "c": 39.616}, "sites": [["Ge", "3a", 0, 0, 0], ["Sb", "3a", 0, 0, 0.1416], ["Sb", "3a", 0, 0, 0.5708], ["Se", "3a", 0, 0, 0.2777], ["Se", "3a", 0, 0, 0.4358], ["Se", "3a", 0, 0, 0.6987], ["Se", "3a", 0, 0, 0.8572]], "relaxed_in": "r²SCAN+rVV10", "starting_structure": "a calculated one, made by putting other elements into a structure from the Materials Project or the Crystallography Open Database and relaxing it with the learned potential PET-OMat"}, "ground_state": {"method": "r²SCAN+rVV10", "program": "dft", "energy_above_hull_meV_per_atom": 45, "magnetic_order": "none"}, "notes_on_the_results": {"notes": ["This run failed a check, so its figures are only in these notes, as calculated, and aren't given as values. The non-polar structure that was found is so distant that, without a firm path to it, it says little of the polar well.", "No polarisation or barrier is given. The reference is a non-polar structure halfway to the reversed crystal, but it has no gap, or one under 0.15 eV, in r²SCAN+rVV10 (whose gaps are usually too narrow). Each atom is taken straight to a nearby place of its kind in the reversed copy, so routes on which a group turns far, and most on which layers slide, aren't tried.", "Relaxed with its symmetry held, the reference has space group P-3m1, and came out 30.8 meV per atom above the crystal.", "With its own axes and origin, it has a = 3.971 Å and c = 13.302 Å, with Ge at 1a (0, 0, 0), Sb at 2c (0, 0, 0.2747), Se at 2d (1/3, 2/3, 0.1244) and Se at 2d (1/3, 2/3, 0.6071).", "The search found only far references, which take a large shear, or a shift of over 1.2 Å for some atom or 0.56 Å as a root mean square. A real crystal may well not switch by so long a route.", "The remaining notes are on the crystal's structure and ground state.", "Another structure of this formula, one from OQMD in space group R-3m, lies 15 meV per atom below the crystal.", "In r²SCAN+rVV10, a gap as narrow as this crystal's is often half the real one, or less."]}, "run_times": {"this_property": ["The learned potential PET-OMat, screening of polarisation-switching paths (7 atoms, 2 paths): 15 s on 4 vCPUs (AMD EPYC).", "r²SCAN+rVV10 relaxation, 6 runs (7 atoms): from 30 s (256 k-points, 9 steps) to 54 s (560 k-points, 9 steps) on 16 vCPUs (AMD EPYC), summing to 3.6 min.", "r²SCAN+rVV10 single point (7 atoms, 560 k-points): 15 s on 16 vCPUs (AMD EPYC).", "r²SCAN+rVV10 single point with band energies, 2 runs (7 atoms, 280 k-points): 11 s (bands at 25 k-points) and 31 s (bands at 660 k-points) on 16 vCPUs (AMD EPYC).", "Together these used 75 vCPU-minutes."]}}